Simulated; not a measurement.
{"formula": "C", "space_group": "Immm", "property": "orbital make-up of the electronic states", "method": {"name": "r²SCAN+rVV10, with Löwdin's projections of the states", "program": "our DFT code", "known_error": "In our tests on 61 crystals, our DFT code and VASP agreed within 0.05 eV on a centre and 1 point on a share nine times in ten, but another choice of orbitals often changes a share by 10 to 60% of itself, and typically moves a centre by 0.1 eV, or by 0.3 for an early metal's d and 0.7 for a metal's p."}, "notes": ["Our DFT code projects the states on free atoms' orbitals, made orthogonal by Löwdin's method, and our own script averages over energy, so counts and shares are approximate.", "A shell's centre is the mean energy of the middle 80% of its filled states, over all its element's atoms, and its marks are the means around their 10% and 90% points. Its count includes its share of the bonds, so a formally empty shell has one too.", "Energies are from the valence-band top, and states are counted down to −17 eV. A shell may have gaps between its marks, so its centre is a mean and needn't be a level. Weight in a distant band can pull a mark far out, and the centre too.", "The shares of the highest filled and the lowest empty state are means over any states that are degenerate with them. Those within 0.3 eV can differ, since a flatter band nearby can outweigh that state.", "The rest of the states lies in shells that aren't named, such as most elements' outer s, or in no orbital, as between the atoms.", "The remaining notes are on the crystal's structure and ground state.", "The measured crystal that matches it was made under high pressure, and may be only metastable at normal pressure.", "A real form can lie above another if it is made at high pressure or temperature. DFT can also misrank two forms, as r²SCAN puts rutile above anatase, and hcp Co above bcc."], "caution": "The crystal's structure or ground state is in some doubt; see the notes after the results.", "values": {"filled_shells": {"C 2p": {"electrons_per_atom": 2.9, "centre_eV": -6.34, "lower_mark_eV": -12.9, "upper_mark_eV": -1.9}}, "shares_within_0.3_eV_of_the_valence_band_top_percent": {"C 2p": 99, "the rest": 1}, "shares_within_0.3_eV_of_the_conduction_band_bottom_percent": {"C 2p": 97, "the rest": 3}, "shares_of_the_highest_filled_state_percent": {"C 2p": 99, "the rest": 1}, "shares_of_the_lowest_empty_state_percent": {"C 2p": 97, "the rest": 3}}, "structure": {"cell": {"a": 9.003, "b": 9.104, "c": 15.003}, "sites": [["C", "8l", 0, 0.0871, 0.053], ["C", "8m", 0.4229, 0, 0.2719], ["C", "8n", 0.4119, 0.412, 0], ["C", "16o", 0.0802, 0.2477, 0.1704], ["C", "16o", 0.1302, 0.1648, 0.0961], ["C", "16o", 0.1574, 0.3723, 0.1985], ["C", "16o", 0.166, 0.1597, 0.4222], ["C", "16o", 0.2133, 0.0807, 0.3491], ["C", "16o", 0.2477, 0.2855, 0.451]], "relaxed_in": "r²SCAN+rVV10", "starting_structure": "a measured one from the Crystallography Open Database"}, "ground_state": {"method": "r²SCAN+rVV10", "program": "our DFT code", "energy_above_hull_meV_per_atom": 426, "magnetic_order": "none"}, "notes_on_the_results": {"notes": ["The remaining notes are on the crystal's structure and ground state.", "Another structure of this formula, a measured one (COD 1200018) in space group R-3m, lies 426 meV per atom below the crystal.", "At its size, the gap in r²SCAN+rVV10 is typically 20 to 40% too narrow, by our tests, and can be under half the real one."]}, "run_times": {"this_property": ["Our DFT code, r²SCAN+rVV10 single point with density of states (60 atoms, 4×4×4 k-mesh, 8×8×8 k-mesh for the density of states): 1.7 min on 16 vCPUs (AMD EPYC)."]}}